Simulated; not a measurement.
{"series": "dissociative adsorption, as the reaction changes (crystal: GaN; face: (10-10); cover of the other sites: none; at two top atoms that face each other across a trough (bare Ga and bare N))", "what_changes": "the reaction", "about": "These values are gathered from the members' own records, and the series may have further members that aren't given here. A pair of members is compared in the methods that have both. The methods disagree on it if two put it in opposite orders, each by more than any stated margin, and it's otherwise too close to tell if one is within that margin. Signs are counted likewise. A percentage is null where the mean size is within the margin. Agreement between methods doesn't show that they're right.", "quantities": [{"quantity": "the barrier from the lowest earlier minimum on the surface to the saddle, in eV"}, {"quantity": "the largest rise on the whole way from the reactants to the products, any desorption included, in eV"}, {"quantity": "the saddle's energy from the gas, in eV"}, {"quantity": "the adsorption energy, in eV", "methods_and_checks": ["Plane-wave PAW DFT on slabs in the DFT code, with no zero-point terms. A learned potential proposed the structures, r²SCAN+rVV10 converged them, and any other method is a single point on those. This sort of step missed our check against measurements. Against 3 measured activation energies of hydrides' and HCl's sticking on Si(001) and Ge(001), with zero-point terms added and the lowest of our mechanisms for each, r²SCAN+rVV10 was off by 0.33 eV on average (98% of their mean size), and too low in each. On the same structures the error was 0.26 eV (77%) in HSE06-D3(BJ), 0.21 eV (62%) in rev-vdW-DF2, 0.19 eV (57%) in RPBE. An apparent activation energy of sticking is only a rough measure of the saddle's energy from the gas. RPBE has no dispersion term, so can put a state that dispersion binds, as it does a large adsorbed molecule, far too high. The methods' agreement is therefore also counted without it."], "members": [{"member": "Al(CH₃)₃(g) → Al(CH₃)₂* + CH₃*", "r²SCAN+rVV10": -2.13, "HSE06-D3(BJ)": -2.29, "rev-vdW-DF2": -1.8, "RPBE": -0.62, "ωB97M-V": -2.23}, {"member": "AlCl₃(g) → AlCl₂* + Cl*", "r²SCAN+rVV10": -3.42, "HSE06-D3(BJ)": -3.7, "rev-vdW-DF2": -3.05, "RPBE": -2.0, "ωB97M-V": -3.54}, {"member": "AsH₃(g) → AsH₂* + H*", "r²SCAN+rVV10": -0.87, "HSE06-D3(BJ)": -1.01, "rev-vdW-DF2": -0.73, "RPBE": -0.25, "ωB97M-V": -0.86}, {"member": "B(C₂H₅)₃(g) → B(C₂H₅)₂* + C₂H₅*", "r²SCAN+rVV10": -1.65, "HSE06-D3(BJ)": -1.79, "rev-vdW-DF2": -1.42, "RPBE": 0.24, "ωB97M-V": -1.68}, {"member": "CBr₄(g) → CBr₃* + Br*", "note": "Its own record lists a doubt. ", "r²SCAN+rVV10": -1.11, "HSE06-D3(BJ)": -1.24, "rev-vdW-DF2": -0.97, "RPBE": -0.04, "ωB97M-V": -0.99}, {"member": "C₃H₈(g) → CH(CH₃)₂* + H*", "r²SCAN+rVV10": -0.51, "HSE06-D3(BJ)": -0.54, "rev-vdW-DF2": -0.39, "RPBE": 0.2, "ωB97M-V": -0.53}, {"member": "Ga(CH₃)₃(g) → Ga(CH₃)₂* + CH₃*", "r²SCAN+rVV10": -1.67, "HSE06-D3(BJ)": -1.79, "rev-vdW-DF2": -1.35, "RPBE": -0.15, "ωB97M-V": -1.75}, {"member": "GaCl₃(g) → GaCl₂* + Cl*", "note": "Its own record lists a doubt.", "r²SCAN+rVV10": -3.25, "HSE06-D3(BJ)": -3.47, "rev-vdW-DF2": -2.86, "RPBE": -1.78, "ωB97M-V": -3.32}, {"member": "GeH₄(g) → GeH₃* + H*", "note": "Its reaction energy is for the product in which GeH₃ goes to the Ga atom and H to the N atom, and its other values are for a path on which GeH₃ goes to the N atom and H to the Ga atom.", "r²SCAN+rVV10": -0.5, "HSE06-D3(BJ)": -0.57, "rev-vdW-DF2": -0.42, "RPBE": 0.03, "ωB97M-V": -0.47}, {"member": "NH₂N(CH₃)₂(g) → NH₂* + N(CH₃)₂*", "note": "In its lowest product a fragment is also bonded to a further atom of the surface, and other members may have missed such a form. Its reaction energy is for the product in which NH₂ goes to the Ga atom and N(CH₃)₂ to the N atom, and its other values are for a path on which NH₂ goes to the N atom and N(CH₃)₂ to the Ga atom.", "r²SCAN+rVV10": -2.32, "HSE06-D3(BJ)": -2.29, "rev-vdW-DF2": -2.1, "RPBE": -1.05, "ωB97M-V": -2.34}, {"member": "NH₃(g) → NH₂* + H*", "r²SCAN+rVV10": -1.67, "HSE06-D3(BJ)": -1.64, "rev-vdW-DF2": -1.51, "RPBE": -1.04, "ωB97M-V": -1.62}, {"member": "N₂H₄(g) → NH₂* + NH₂*", "note": "In its lowest product a fragment is also bonded to a further atom of the surface, and other members may have missed such a form.", "r²SCAN+rVV10": -2.18, "HSE06-D3(BJ)": -2.11, "rev-vdW-DF2": -2.01, "RPBE": -1.23, "ωB97M-V": -2.11}, {"member": "N₂H₄(g) → N₂H₃* + H*", "r²SCAN+rVV10": -2.18, "HSE06-D3(BJ)": -2.11, "rev-vdW-DF2": -2.01, "RPBE": -1.23, "ωB97M-V": -2.11}, {"member": "PH₃(g) → PH₂* + H*", "r²SCAN+rVV10": -1.04, "HSE06-D3(BJ)": -1.13, "rev-vdW-DF2": -0.92, "RPBE": -0.42, "ωB97M-V": -0.99}, {"member": "SiH₂Cl₂(g) → SiH₂Cl* + Cl*", "note": "Its own record lists a doubt.", "r²SCAN+rVV10": -0.75, "HSE06-D3(BJ)": -0.86, "rev-vdW-DF2": -0.6, "RPBE": 0.2, "ωB97M-V": -0.8}, {"member": "SiH₄(g) → SiH₃* + H*", "r²SCAN+rVV10": -0.49, "HSE06-D3(BJ)": -0.57, "rev-vdW-DF2": -0.41, "RPBE": 0.05, "ωB97M-V": -0.49}], "agreement": {"margin": 0.03, "all methods but RPBE": {"on_each_member's_sign": {"agree": 16, "disagree": 0}, "on_each_pair's_order": {"agree": 109, "disagree": 5, "too_close_to_tell": 6}}, "all methods": {"on_each_member's_sign": {"agree": 11, "disagree": 4, "too_close_to_tell": 1}, "on_each_pair's_order": {"agree": 92, "disagree": 23, "too_close_to_tell": 5}}, "HSE06-D3(BJ) against r²SCAN+rVV10": {"on_each_member's_sign": {"agree": 16, "disagree": 0}, "on_each_pair's_order": {"agree": 110, "disagree": 2, "too_close_to_tell": 8}, "mean_difference": -0.0856, "mean_absolute_difference_as_percent_of_the_mean_size": 6.9, "mean_absolute_difference_in_changes_between_members_as_percent_of_their_mean_size": 10.8}, "rev-vdW-DF2 against r²SCAN+rVV10": {"on_each_member's_sign": {"agree": 16, "disagree": 0}, "on_each_pair's_order": {"agree": 113, "disagree": 0, "too_close_to_tell": 7}, "mean_difference": 0.199, "mean_absolute_difference_as_percent_of_the_mean_size": 12.4, "mean_absolute_difference_in_changes_between_members_as_percent_of_their_mean_size": 10.6}, "ωB97M-V against r²SCAN+rVV10": {"on_each_member's_sign": {"agree": 16, "disagree": 0}, "on_each_pair's_order": {"agree": 110, "disagree": 2, "too_close_to_tell": 8}, "mean_difference": -0.00562, "mean_absolute_difference_as_percent_of_the_mean_size": 3.5, "mean_absolute_difference_in_changes_between_members_as_percent_of_their_mean_size": 7.5}, "RPBE against r²SCAN+rVV10": {"on_each_member's_sign": {"agree": 11, "disagree": 4, "too_close_to_tell": 1}, "on_each_pair's_order": {"agree": 95, "disagree": 16, "too_close_to_tell": 9}, "mean_difference": 1.04, "mean_absolute_difference_as_percent_of_the_mean_size": 64.7, "mean_absolute_difference_in_changes_between_members_as_percent_of_their_mean_size": 46.0}}}, {"quantity": "the reaction energy, in eV"}]}